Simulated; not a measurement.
{"formula": "ScPd12Sn3", "space_group": "P4/mmm", "property": "Bader charges", "method": {"name": "r²SCAN, with Bader's analysis of the density", "program": "our DFT code", "known_error": "In our tests on over 100 crystals, our DFT code's and VASP's mean charges of an element differed by 0.01 e in the median, and by about 0.3 e at most, in perchlorates, where our DFT code's match a calculation with all the electrons."}, "notes": ["Sites are numbered by element in the order of the structure's list, and are given only where an element's atoms differ by 0.05 e or more.", "A Bader charge is not an oxidation state: in a salt it's usually smaller, and in an alloy it also counts how the atoms share the space.", "Our own script averages the atoms' charges, and gives any maximum of the density on a bond between two like atoms of a non-metal or metalloid to those atoms.", "Electrons between the atoms, as in an electride, count as an atom's unless the density has a maximum there.", "The values leave out spin–orbit coupling."], "values": {"mean_charges_e": {"Sc": 1.67, "Pd": -0.36, "Sn": 0.88}, "charges_of_unlike_sites_e": {"Pd1": -0.52, "Pd2": -0.29, "Pd3": -0.3, "Pd4": -0.43, "Pd5": -0.29}, "mean_basin_volumes_Å3": {"Sc": 9.9, "Pd": 16.6, "Sn": 15.5}}, "structure": {"cell": {"a": 4.001, "c": 15.936}, "sites": [["Sc", "1a", 0, 0, 0], ["Pd", "1c", 0.5, 0.5, 0], ["Pd", "1d", 0.5, 0.5, 0.5], ["Pd", "2h", 0.5, 0.5, 0.2497], ["Pd", "4i", 0, 0.5, 0.1243], ["Pd", "4i", 0, 0.5, 0.3745], ["Sn", "1b", 0, 0, 0.5], ["Sn", "2g", 0, 0, 0.2491]], "relaxed_in": "r²SCAN", "starting_structure": "a calculated one from the Alexandria database"}, "ground_state": {"method": "r²SCAN", "program": "our DFT code", "energy_above_hull_meV_per_atom": 0, "magnetic_order": "none"}, "run_times": {"this_property": ["Our DFT code, r²SCAN single point with Bader charges (16 atoms, 864 k-points): 51 s on 16 vCPUs (Intel Xeon)."]}}